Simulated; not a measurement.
{"formula": "SrCO3", "space_group": "Pnma", "property": "surface energy and band edges", "of": {"face": "(1 0 0)", "termination": "CO3, with 2 Sr at 0.96 Å beneath it as cut"}, "method": {"name": "r²SCAN on a slab, with HSE06 for the band edges that are marked so", "program": "dft", "known_error": "In our tests on ten faces, ionisation energies were on average 0.4 eV off in HSE06 and 0.8 in r²SCAN, and up to 1.1 and 1.7 too low (MgO), and seven faces' affinities 0.3 and 0.4 eV off on average, and up to 0.9 and 1.2; the surface energy is untested."}, "notes": ["The band edges are the crystal's own, and leave out the face's states in the gap.", "The cut breaks 13.9 Sr–O (2.57 to 2.59 Å) bonds per nm², for the two new faces together.", "The slab is bare and stoichiometric. A learned potential (PET-OMat) chose its cut and starting positions, from which r²SCAN relaxed it, with its middle held. A reconstruction may have been missed.", "The remaining notes are on the crystal's structure and ground state.", "The gap in r²SCAN is typically 20 to 30% too narrow, by our tests."], "values": {"surface_energy_J_per_m2": 0.59, "ionisation_energy_eV": 6.3, "electron_affinity_eV": 1.16, "ionisation_energy_hse06_eV": 7.21, "electron_affinity_hse06_eV": 0.77, "gap_at_face_eV": 4.58, "filled_surface_states_above_valence_top_eV": 0.55, "tensile_surface_stress_averaged_over_directions_N_per_m": 0.2, "outer_atoms_move_out_from_slab_middle_A": {"O": {"least": -0.16, "greatest": -0.06}, "C": -0.12}}, "structure": {"cell": {"a": 5.987, "b": 5.114, "c": 8.434}, "sites": [["Sr", "4c", 0.2434, 0.25, 0.0837], ["C", "4c", 0.087, 0.25, 0.7416], ["O", "4c", 0.0963, 0.25, 0.5894], ["O", "8d", 0.0876, 0.0321, 0.8183]], "relaxed_in": "r²SCAN", "starting_structure": "a measured one from the Crystallography Open Database", "slab": {"atoms": 60, "thickness_A": 18.0, "surface_cell": {"a": 5.11, "b": 8.43, "gamma": 90.0}}}, "ground_state": {"method": "r²SCAN", "program": "dft", "energy_above_hull_meV_per_atom": 0, "magnetic_order": "none"}, "run_times": {"this_property": ["The learned potential PET-OMat, first guess at the structure, which DFT may not use (20 atoms): 17 s on 4 vCPUs (AMD EPYC).", "The learned potential PET-OMat, screening and relaxations of candidate slabs, 3 runs (at most 128 atoms): from 2.0 min (1 face) to 8.9 min (14 faces) on 16 vCPUs (AMD EPYC), summing to 13 min.", "r²SCAN relaxation in a fixed cell (60 atoms, 8 k-points, cell with vacuum, 6 steps): 4 s on one H100 GPU.", "r²SCAN relaxation in a fixed cell, 4 runs (cell with vacuum): from 16 s (40 atoms, 12 k-points, 6 steps) to 48 s (100 atoms, 8 k-points, 4 steps) on 16 vCPUs (AMD EPYC), summing to 1.9 min.", "r²SCAN relaxation in a fixed cell (40 atoms, 8 k-points, cell with vacuum, 5 steps): 37 s on 4 vCPUs (AMD EPYC 9R45).", "r²SCAN single point, 7 runs: from 7 s (20 atoms, 60 k-points) to 40 s (60 atoms, 8 k-points, cell with vacuum) on 4 vCPUs, summing to 2.4 min.", "r²SCAN single point, 5 runs (cell with vacuum): from 15 s (40 atoms, 16 k-points) to 34 s (100 atoms, 8 k-points) on 16 vCPUs (AMD EPYC), summing to 1.8 min.", "r²SCAN single point with band energies, 3 runs (cell with vacuum): from 38 s (60 atoms, 12 k-points, bands at 22 k-points) to 71 s (100 atoms, 8 k-points, bands at 18 k-points) on 16 vCPUs (AMD EPYC), summing to 2.7 min.", "r²SCAN single point with band energies, 2 runs (20 atoms, bands at 1 k-point): 9 s (24 k-points) and 9 s (36 k-points) on 4 vCPUs (AMD EPYC).", "HSE06 single point with band energies (20 atoms, 24 k-points, bands at 1 k-point): 16 s on 16 vCPUs (AMD EPYC).", "HSE06 single point, 3 runs (cell with vacuum): from 3.1 min (40 atoms, 9 k-points) to 18 min (60 atoms, 6 k-points) on 16 vCPUs (AMD EPYC), summing to 26 min.", "Together these used 12 vCPU-hours and 4 s of an H100.", "These runs were for 3 cuts of its faces together."]}}